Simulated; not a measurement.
{"formula": "CaCdSn2Se4", "space_group": "P2/m", "property": "point defect", "of": {"defect": "Cd vacancy"}, "method": {"name": "HSE06 supercell at one k-point, with the atoms held where r²SCAN+rVV10 left them after a search in PBEsol, and corrected for its size", "program": "VASP 6.6.1, with our DFT code for the band gap and the permittivities, and pydefect 0.10.1 for the correction", "known_error": "This sort of defect wasn't checked systematically, but donors' levels deeper than 0.1 eV were 0.3 eV from measured ones on average, and anion vacancies' 0.5 eV; those tests had no host whose gap r²SCAN closes."}, "notes": ["Charges from +2 to −2 were calculated, in a supercell of 48 atoms whose images lie 11.0 Å apart. There, at one mean-value k-point, away from Γ, VASP relaxed 26 defect structures with PBEsol, and then, with r²SCAN+rVV10, the best at each charge that the defect held. A relaxation stops, often at its first step in the second functional, once it is predicted to gain under 4 meV more in the first or 8 meV in the second, and that gain is counted. One that runs out of steps may have up to 50 meV left. The size correction (after Kumagai and Oba) uses a static permittivity of 91 to 124 by axis, from our DFT code's perturbation theory with r²SCAN. That functional gives this crystal next to no gap, so the permittivity is a rough one, from a coarse k-mesh that avoids the points of high symmetry, and with the response to a field in HSE06.", "At a charge of 0 or above, the vacancy's holes can bond the anions around it in many ways. So further starting structures brought those anions together, or moved one towards the empty site. The most promising new structures, if any, were also relaxed in r²SCAN+rVV10, and count where it finds them clearly lower. A still lower one isn't ruled out.", "A shallow level's depth isn't the hybrid's own, since the model takes its mass and permittivity from the study in r²SCAN.", "The values leave out spin–orbit coupling."], "caution": "Some of these results are doubtful; see the notes after them.", "values": {"host_band_gap_eV": 0.27, "stable_charges": [0, -1, -2], "transition_levels": [{"charges": "0/-1", "above_valence_band_eV": 0.0, "below_conduction_band_eV": 0.27, "kind": "shallow acceptor"}, {"charges": "-1/-2", "above_valence_band_eV": 0.0, "below_conduction_band_eV": 0.27, "kind": "shallow acceptor"}]}, "structure": {"cell": {"a": 7.232, "b": 4.174, "c": 7.271, "beta": 109.65}, "sites": [["Ca", "1a", 0, 0, 0], ["Cd", "1e", 0.5, 0.5, 0], ["Sn", "1f", 0, 0.5, 0.5], ["Sn", "1g", 0.5, 0, 0.5], ["Se", "2m", 0.2599, 0, 0.764], ["Se", "2n", 0.2494, 0.5, 0.2411]], "relaxed_in": "r²SCAN+rVV10", "starting_structure": "a calculated one from the Alexandria database"}, "ground_state": {"method": "r²SCAN+rVV10", "program": "our DFT code", "energy_above_hull_meV_per_atom": 81, "magnetic_order": "none"}, "notes_on_the_results": {"notes": ["VASP then ran HSE06 on three of the defect's structures and on the perfect cell, with the atoms held. Those are the states that were stable in r²SCAN or might become so, and the hybrid hasn't tested any other charge. The valence-band top is the perfect cell's highest level, moved by r²SCAN's step from its k-point to the true top, and the gap of 0.3 eV is HSE06's by our DFT code.", "As the Fermi level rises through the gap, the defect's charge goes from 0 to −1, then −2. (0/−1) is shallow: no deeper state of its hole was found, and a hydrogen-like model with a calculated band mass of 0.33 free-electron masses binds it by under 0.01 eV. (−1/−2) is shallow: no deeper state of its hole was found, and a hydrogen-like model with a calculated band mass of 0.33 free-electron masses binds it by under 0.01 eV. No positive state was found to be stable in the gap.", "Counting from the valence-band top, the study from r²SCAN+rVV10's energies, in the same gap, has (0/−1) shallow, under 0.01 eV from the valence-band top by a hydrogen-like model; (−1/−2) shallow, under 0.01 eV from the valence-band top by a hydrogen-like model.", "At a charge of −2, its 6 nearest Se (at first 2.88 to 2.91 Å away) move about 0.05 Å outwards.", "With so narrow a gap in r²SCAN the bands are far from parabolic, so the band mass is rough, and so is a shallow level's depth.", "In r²SCAN+rVV10 the crystal's bands meet or nearly do, so its step to the valence-band top is rough.", "The remaining notes are on the crystal's structure and ground state.", "The ground state's bands, in r²SCAN+rVV10, touch or overlap only slightly, and that functional can close a real gap."]}, "run_times": {"this_property": ["Our DFT code, r²SCAN single point, 2 runs (8 atoms): 12 s (48 k-points) and 30 s (200 k-points) on 4 vCPUs (Intel Xeon).", "Our DFT code, r²SCAN single point with band energies, 2 runs (8 atoms, 120 k-points): 12 s (bands at 193 k-points) and 49 s (bands at 951 k-points) on 16 vCPUs.", "Our DFT code, r²SCAN single point with band energies, 2 runs (8 atoms): 22 s (120 k-points, bands at 10 k-points) and 24 s (96 k-points, bands at 4 k-points) on 4 vCPUs (Intel Xeon).", "Our DFT code, HSE06 single point with band energies, 2 runs (8 atoms, 80 k-points): 1.9 min (bands at 2 k-points) and 3.8 min (bands at 5 k-points) on 16 vCPUs.", "Our DFT code, r²SCAN DFPT permittivity and Born charges with their ground state (8 atoms, 48 k-points): 2.9 min on 16 vCPUs (Intel Xeon).", "Our DFT code, HSE06 DFPT permittivity and Born charges with their ground state (8 atoms, 48 k-points): 14 min on 32 vCPUs (Intel Xeon).", "Our DFT code, r²SCAN DFPT Γ-point phonons with their ground state (8 atoms, 48 k-points): 8.3 min on 16 vCPUs (Intel Xeon).", "pydefect, finite-size charge corrections, 23 runs: 2 to 4 s each on 4 vCPUs (AMD EPYC), summing to 65 s.", "Its runs, timed or not, include those on the perfect crystal, and the semilocal search for the defect's structures."]}}